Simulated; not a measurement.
{"material": "amorphous Hf₀.₈Mg₀.₂O₁.₈ on monolayer MoS₂", "family": "amorphous insulators on monolayer channels", "design": {"channel": "MoS2", "host": "Hf", "guest": "Mg", "share": 0.2, "nitrogen": 0}, "what": "one periodic stack of amorphous Hf₀.₈Mg₀.₂O₁.₈ and monolayer MoS₂, with two interfaces", "formula": "Hf32Mg8Mo12H8O76S24", "method": "A stack is periodic, with one perfect trigonal prismatic sheet of 12 formula units between the two faces of a film of the insulator. The film was melted and quenched alone by the learned potential PET-MAD, with every mass set to 25 u, and four hydrogens on each face, which extra anions balance (two H₂O in an oxide). Restraints kept it within 21 Å, the anions apart, and each hydrogen on an anion near its face. That potential, with D3's dispersion, laid the sheet on the film and set the stack's height. Then r²SCAN+rVV10 relaxed its atoms for up to about eight steps at Γ, and r²SCAN at one other k-point lined up the sheet and the film's middle by the potentials at their atoms. The insulator's edges are medians over 6 cells of the glass alone, which PET-MAD quenched and r²SCAN relaxed. They are from PBE0 with 1/ε∞ of exact exchange, in one snapshot of PET-MAD's zero-point and 300 K vibrations. The sheet is cut from the 2H crystal, as r²SCAN+rVV10 relaxes that. Its edges are the free sheet's in HSE06, each moved as spin–orbit coupling moves r²SCAN's. The code is our DFT code, but for the crystal, the spin–orbit shifts and the glass's ε∞, which are VASP's.", "check_against_measurements": {"summary": "This method failed its check, against 20 barriers for holes by photoemission on MoS₂ and WS₂ of one or more layers. A change of insulator was 1.31 eV off (root mean square), where 0.5 was allowed and predicting no change gives 1.28. The values were 1.0 eV off, and the worst, one each of TiO₂ and ZnO, 2.5 eV. Three changes of channel on silica were 0.95 eV off, against 0.57. Six conduction edges by internal photoemission were from 0.4 eV too low to 1.4 eV too high. These figures are from before hydrogen was tethered to the anions in the melt. The channel's gap, which the barrier for electrons subtracts, is unchecked, as are the density, the permittivity and the bonds.", "properties": {}}, "caveats": ["The barriers rest on the dipoles of the film's faces, which the potential and the assumed amount of hydrogen set, and the standard errors leave that out. The potential feels no long-range field, and nothing keeps a film unpolarised. So a stack's barriers are for the film's middle, between faces whose own can differ by 2 eV. An insulator that is grown on a sheet may meet it quite differently, and its screening of the sheet's gap isn't included.", "A stack has a gap if r²SCAN gives it over 0.3 eV at its one k-point. The others are averaged in, and the mean is unsound if they are the majority.", "By our own rule, a cell is partly crystallised if its cations' strongest Bragg peak is over half a perfect crystal's. Glassy ones have 0.15 to 0.4 of it, and some lie between.", "The hybrid's gaps of these glasses can miss those of real films by about 2 eV either way. Silica's is 9.9 eV against a measured 8.9 (Afanas'ev and Stesmans, 2000).", "The quick quench leaves defects in some films, such as molecules of water, or silicon with under four anions."], "against_photoemission": "This very pair wasn't compared. In the check's HfO₂ on multilayer MoS₂, the barrier for holes is 0.19 eV above the median of 2 series of measurements (whose values span 0.2 eV). This design may miss by another amount.", "this_stack": {"electron_barrier_ev": 2.836, "hole_barrier_ev": 1.265, "r2scan_gap_at_one_k_point_ev": 2.04}, "mean_of_all_stacks": {"electron_barrier_ev": 2.757, "hole_barrier_ev": 1.343, "percent_with_a_gap": 100.0}, "partly_crystallised": false, "strongest_bragg_peak_of_the_cations": 0.251, "closest_pair_across_without_hydrogen": {"atoms": "S–O", "angstrom": 2.81}, "hydrogens_on_no_anion": 0, "oxygens_with_two_or_more_hydrogens": 1, "quench_ps": 14.1, "structure_from_learned_potential": {"lattice_angstrom": [[11.0, 0.0, 0.0], [-5.5, 9.526, 0.0], [0.0, 0.0, 22.729]], "sites_fractional": [["Mo", 0.1794, 0.6758, 0.0616], ["S", 0.8469, 0.342, 0.9934], ["S", 0.8458, 0.3436, 0.1305], ["Mo", 0.3467, 0.0089, 0.0616], ["S", 0.013, 0.6748, 0.9927], ["S", 0.0123, 0.6755, 0.1295], ["Mo", 0.1821, 0.1753, 0.0621], ["S", 0.8464, 0.8435, 0.9921], ["S", 0.8439, 0.8419, 0.1281], ["Mo", 0.3454, 0.5085, 0.0615], ["S", 0.0166, 0.1786, 0.9959], ["S", 0.0136, 0.1756, 0.1303], ["Mo", 0.5122, 0.8426, 0.0618], ["S", 0.1787, 0.509, 0.9933], ["S", 0.1802, 0.5106, 0.1304], ["Mo", 0.5131, 0.3423, 0.0611], ["S", 0.1806, 0.0078, 0.993], ["S", 0.1794, 0.0078, 0.13], ["Mo", 0.6795, 0.675, 0.0605], ["S", 0.3461, 0.3422, 0.993], ["S", 0.3472, 0.3429, 0.1301], ["Mo", 0.8455, 0.0091, 0.0617], ["S", 0.5132, 0.6764, 0.9932], ["S", 0.5133, 0.6757, 0.1297], ["Mo", 0.6801, 0.1769, 0.062], ["S", 0.346, 0.8422, 0.993], ["S", 0.3456, 0.8427, 0.1301], ["Mo", 0.846, 0.5082, 0.0612], ["S", 0.5135, 0.1755, 0.9931], ["S", 0.513, 0.1768, 0.1297], ["Mo", 0.0126, 0.8417, 0.061], ["S", 0.6796, 0.5079, 0.9923], ["S", 0.6796, 0.5095, 0.1292], ["Mo", 0.0129, 0.3443, 0.0627], ["S", 0.6788, 0.0099, 0.994], ["S", 0.6792, 0.0092, 0.1302], ["Hf", 0.0925, 0.4184, 0.6724], ["Hf", 0.838, 0.7259, 0.4295], ["O", 0.8895, 0.3785, 0.3571], ["O", 0.7076, 0.1512, 0.4935], ["O", 0.4254, 0.3801, 0.32], ["O", 0.2138, 0.4871, 0.3402], ["O", 0.4009, 0.6399, 0.8692], ["O", 0.515, 0.248, 0.8298], ["O", 0.9031, 0.4403, 0.5458], ["Mg", 0.385, 0.849, 0.7487], ["O", 0.646, 0.6085, 0.8303], ["O", 0.8236, 0.8716, 0.8275], ["O", 0.0069, 0.5801, 0.6624], ["Hf", 0.2216, 0.734, 0.642], ["O", 0.3133, 0.8951, 0.4729], ["Hf", 0.7158, 0.9553, 0.5135], ["O", 0.4627, 0.5393, 0.6679], ["O", 0.0268, 0.7414, 0.8309], ["O", 0.0134, 0.2723, 0.4147], ["Mg", 0.3294, 0.6886, 0.3343], ["Hf", 0.1752, 0.9909, 0.6807], ["O", 0.7655, 0.5949, 0.5028], ["Hf", 0.3292, 0.7131, 0.4733], ["O", 0.5355, 0.8917, 0.4664], ["O", 0.3675, 0.9963, 0.3725], ["O", 0.2357, 0.1207, 0.6005], ["O", 0.9597, 0.2585, 0.6136], ["O", 0.1534, 0.3418, 0.8535], ["O", 0.1916, 0.8268, 0.7211], ["O", 0.6791, 0.7599, 0.5908], ["Mg", 0.5399, 0.0423, 0.6488], ["O", 0.4311, 0.8255, 0.661], ["O", 0.1145, 0.9967, 0.7679], ["O", 0.3821, 0.411, 0.7923], ["Hf", 0.4009, 0.3438, 0.6489], ["O", 0.9424, 0.8396, 0.2391], ["O", 0.4692, 0.3919, 0.5647], ["O", 0.2485, 0.2438, 0.4063], ["Mg", 0.5313, 0.0285, 0.3022], ["O", 0.9791, 0.9288, 0.4173], ["O", 0.2072, 0.1193, 0.8644], ["O", 0.6311, 0.0684, 0.3785], ["Mg", 0.3571, 0.4561, 0.3847], ["O", 0.6792, 0.2581, 0.6348], ["O", 0.4548, 0.15, 0.2756], ["Mg", 0.8406, 0.705, 0.806], ["Hf", 0.3705, 0.2626, 0.488], ["O", 0.88, 0.1217, 0.8789], ["O", 0.1798, 0.2678, 0.5171], ["Mg", 0.2353, 0.4613, 0.5468], ["O", 0.4404, 0.1303, 0.5255], ["O", 0.1924, 0.0487, 0.4789], ["O", 0.1816, 0.738, 0.555], ["O", 0.3219, 0.9615, 0.6293], ["Hf", 0.9468, 0.633, 0.5501], ["Hf", 0.5711, 0.1003, 0.8172], ["O", 0.0197, 0.7514, 0.4753], ["Hf", 0.2836, 0.5389, 0.7994], ["O", 0.7923, 0.5857, 0.6204], ["Mg", 0.9052, 0.9557, 0.7472], ["Hf", 0.5681, 0.4212, 0.7902], ["Hf", 0.7894, 0.2411, 0.5701], ["O", 0.577, 0.3868, 0.7021], ["O", 0.9188, 0.3743, 0.7258], ["O", 0.7304, 0.1433, 0.2749], ["O", 0.0814, 0.5171, 0.8205], ["Hf", 0.1555, 0.8667, 0.4037], ["O", 0.2123, 0.3347, 0.633], ["Hf", 0.0465, 0.1251, 0.4482], ["O", 0.964, 0.7306, 0.3615], ["O", 0.6197, 0.9557, 0.8524], ["Hf", 0.184, 0.9395, 0.8382], ["Hf", 0.6184, 0.8494, 0.3854], ["Hf", 0.7803, 0.4401, 0.681], ["O", 0.6885, 0.7708, 0.4704], ["Hf", 0.9443, 0.9048, 0.3187], ["Hf", 0.5767, 0.5918, 0.5245], ["O", 0.1978, 0.703, 0.3916], ["O", 0.805, 0.5183, 0.7662], ["O", 0.4299, 0.6707, 0.4053], ["O", 0.4846, 0.2364, 0.4206], ["O", 0.4207, 0.6423, 0.5334], ["O", 0.1602, 0.3688, 0.7448], ["O", 0.6734, 0.0194, 0.5915], ["O", 0.9286, 0.0437, 0.5288], ["Hf", 0.3523, 0.1732, 0.348], ["Hf", 0.5867, 0.7635, 0.8358], ["O", 0.167, 0.5177, 0.4767], ["Hf", 0.073, 0.4759, 0.3947], ["O", 0.5078, 0.84, 0.3125], ["O", 0.5435, 0.0463, 0.7354], ["O", 0.8067, 0.021, 0.4272], ["Hf", 0.1926, 0.2114, 0.7899], ["Hf", 0.069, 0.1536, 0.5931], ["O", 0.7671, 0.2508, 0.826], ["O", 0.2966, 0.1898, 0.7122], ["Hf", 0.8524, 0.7879, 0.6447], ["O", 0.4763, 0.7225, 0.7615], ["O", 0.7315, 0.8355, 0.7022], ["Hf", 0.9553, 0.2982, 0.8066], ["O", 0.9956, 0.0099, 0.6616], ["O", 0.7413, 0.7701, 0.3566], ["O", 0.9213, 0.0701, 0.3172], ["O", 0.2169, 0.621, 0.7284], ["O", 0.3547, 0.9331, 0.8253], ["Hf", 0.2421, 0.9566, 0.5453], ["O", 0.9803, 0.1407, 0.7755], ["O", 0.9208, 0.767, 0.7217], ["O", 0.2171, 0.5601, 0.6147], ["Hf", 0.5496, 0.7392, 0.6634], ["Hf", 0.0348, 0.6256, 0.7603], ["O", 0.4695, 0.4662, 0.4575], ["Hf", 0.8368, 0.1761, 0.3569], ["Hf", 0.5107, 0.0721, 0.4488], ["O", 0.1581, 0.0035, 0.3349], ["O", 0.0383, 0.8368, 0.6002], ["H", 0.499, 0.4304, 0.292], ["H", 0.9594, 0.7672, 0.225], ["H", 0.773, 0.1295, 0.2408], ["H", 0.4947, 0.2096, 0.2419], ["H", 0.7746, 0.0628, 0.8735], ["H", 0.1734, 0.3337, 0.894], ["H", 0.8993, 0.1423, 0.9203], ["H", 0.8721, 0.9589, 0.8497]]}, "structure_after_r2scan": {"lattice_angstrom": [[11.0, 0.0, 0.0], [-5.5, 9.526, 0.0], [0.0, 0.0, 22.729]], "sites_fractional": [["Mo", 0.216, 0.6375, 0.0543], ["S", 0.8842, 0.3062, 0.9874], ["S", 0.8821, 0.3038, 0.1234], ["Mo", 0.3828, 0.9699, 0.0527], ["S", 0.0496, 0.6356, 0.9847], ["S", 0.0493, 0.6391, 0.1227], ["Mo", 0.2166, 0.1369, 0.0527], ["S", 0.8824, 0.8043, 0.9836], ["S", 0.8828, 0.8022, 0.1204], ["Mo", 0.3833, 0.47, 0.0539], ["S", 0.0498, 0.1381, 0.986], ["S", 0.0509, 0.1355, 0.1232], ["Mo", 0.5484, 0.8026, 0.0547], ["S", 0.2158, 0.4702, 0.9865], ["S", 0.2177, 0.4713, 0.1234], ["Mo", 0.5496, 0.3034, 0.0529], ["S", 0.2156, 0.9692, 0.9825], ["S", 0.2156, 0.9695, 0.121], ["Mo", 0.7162, 0.6368, 0.0528], ["S", 0.3834, 0.3044, 0.9842], ["S", 0.3829, 0.3023, 0.122], ["Mo", 0.8832, 0.97, 0.054], ["S", 0.5495, 0.6375, 0.9851], ["S", 0.5503, 0.6361, 0.1227], ["Mo", 0.7156, 0.1363, 0.0544], ["S", 0.3826, 0.8026, 0.9852], ["S", 0.3822, 0.8049, 0.1229], ["Mo", 0.8829, 0.4717, 0.0545], ["S", 0.5508, 0.1367, 0.984], ["S", 0.5481, 0.1363, 0.122], ["Mo", 0.0491, 0.8032, 0.0521], ["S", 0.7169, 0.4703, 0.9843], ["S", 0.7149, 0.4706, 0.1223], ["Mo", 0.0502, 0.3036, 0.0555], ["S", 0.7143, 0.9673, 0.9868], ["S", 0.7165, 0.9699, 0.1234], ["Hf", 0.0836, 0.4288, 0.6744], ["Hf", 0.8276, 0.7382, 0.4322], ["O", 0.877, 0.3904, 0.3586], ["O", 0.6961, 0.1632, 0.4952], ["O", 0.4185, 0.3947, 0.3231], ["O", 0.2013, 0.4986, 0.3414], ["O", 0.3946, 0.65, 0.8716], ["O", 0.5046, 0.2601, 0.8323], ["O", 0.8927, 0.452, 0.5484], ["Mg", 0.3764, 0.8631, 0.7509], ["O", 0.6371, 0.6212, 0.8306], ["O", 0.8164, 0.8829, 0.8314], ["O", 0.9987, 0.5918, 0.6652], ["Hf", 0.2132, 0.7442, 0.6438], ["O", 0.3016, 0.9065, 0.4752], ["Hf", 0.7054, 0.9685, 0.514], ["O", 0.4492, 0.5471, 0.6724], ["O", 0.0201, 0.7549, 0.8338], ["O", 0.002, 0.2834, 0.4156], ["Mg", 0.3176, 0.7006, 0.3357], ["Hf", 0.1629, 0.9993, 0.6836], ["O", 0.7551, 0.6067, 0.5054], ["Hf", 0.3182, 0.7251, 0.4745], ["O", 0.5236, 0.9035, 0.4672], ["O", 0.3555, 0.009, 0.3746], ["O", 0.2224, 0.1292, 0.6027], ["O", 0.9503, 0.2713, 0.6147], ["O", 0.1419, 0.3522, 0.8548], ["O", 0.185, 0.8382, 0.723], ["O", 0.6656, 0.7653, 0.5957], ["Mg", 0.5293, 0.053, 0.6501], ["O", 0.4235, 0.8376, 0.6634], ["O", 0.1087, 0.0072, 0.7723], ["O", 0.3723, 0.4215, 0.794], ["Hf", 0.3896, 0.353, 0.6514], ["O", 0.9203, 0.8369, 0.2428], ["O", 0.4578, 0.4035, 0.5674], ["O", 0.2371, 0.2566, 0.4081], ["Mg", 0.5205, 0.0425, 0.3044], ["O", 0.9678, 0.9426, 0.4182], ["O", 0.1971, 0.1338, 0.8681], ["O", 0.6199, 0.0829, 0.3802], ["Mg", 0.3456, 0.4684, 0.387], ["O", 0.6682, 0.2686, 0.6361], ["O", 0.4454, 0.1649, 0.2777], ["Mg", 0.8331, 0.7164, 0.8083], ["Hf", 0.3596, 0.2743, 0.4907], ["O", 0.8715, 0.1339, 0.8801], ["O", 0.1692, 0.2786, 0.5196], ["Mg", 0.2249, 0.4733, 0.5482], ["O", 0.4279, 0.1417, 0.5279], ["O", 0.1817, 0.0608, 0.4801], ["O", 0.1686, 0.7466, 0.5571], ["O", 0.3096, 0.9704, 0.6305], ["Hf", 0.9354, 0.6444, 0.5529], ["Hf", 0.5619, 0.1136, 0.8196], ["O", 0.0098, 0.7692, 0.4788], ["Hf", 0.2739, 0.5499, 0.8014], ["O", 0.7834, 0.5961, 0.624], ["Mg", 0.897, 0.9657, 0.7501], ["Hf", 0.5583, 0.4326, 0.7918], ["Hf", 0.7786, 0.2521, 0.5719], ["O", 0.5668, 0.3958, 0.7045], ["O", 0.9061, 0.3798, 0.7262], ["O", 0.7183, 0.1552, 0.2751], ["O", 0.0707, 0.5281, 0.8222], ["Hf", 0.1441, 0.8799, 0.4061], ["O", 0.2005, 0.3425, 0.6365], ["Hf", 0.036, 0.1376, 0.4504], ["O", 0.9527, 0.7427, 0.3644], ["O", 0.6138, 0.969, 0.8534], ["Hf", 0.1762, 0.9528, 0.8444], ["Hf", 0.607, 0.8614, 0.3867], ["Hf", 0.7708, 0.4488, 0.6834], ["O", 0.6779, 0.7829, 0.4732], ["Hf", 0.9316, 0.9177, 0.3212], ["Hf", 0.5655, 0.6031, 0.5271], ["O", 0.1862, 0.7146, 0.3942], ["O", 0.7978, 0.5314, 0.7676], ["O", 0.4193, 0.6823, 0.4062], ["O", 0.4725, 0.2479, 0.4226], ["O", 0.4104, 0.6546, 0.5345], ["O", 0.1503, 0.38, 0.7473], ["O", 0.6647, 0.0312, 0.5929], ["O", 0.9172, 0.0558, 0.5304], ["Hf", 0.3405, 0.1862, 0.3505], ["Hf", 0.5784, 0.7748, 0.8373], ["O", 0.1577, 0.5281, 0.4776], ["Hf", 0.0612, 0.4866, 0.3961], ["O", 0.4966, 0.8535, 0.3139], ["O", 0.535, 0.0606, 0.7376], ["O", 0.7945, 0.0337, 0.4284], ["Hf", 0.1833, 0.222, 0.792], ["Hf", 0.0567, 0.1633, 0.5956], ["O", 0.7579, 0.2647, 0.8282], ["O", 0.2855, 0.1987, 0.7144], ["Hf", 0.841, 0.7972, 0.6479], ["O", 0.4655, 0.7344, 0.7641], ["O", 0.72, 0.8393, 0.7078], ["Hf", 0.9456, 0.3099, 0.8072], ["O", 0.9836, 0.0201, 0.6645], ["O", 0.7304, 0.7827, 0.3593], ["O", 0.9062, 0.0808, 0.3172], ["O", 0.2075, 0.6315, 0.7306], ["O", 0.3459, 0.947, 0.8284], ["Hf", 0.2268, 0.9655, 0.547], ["O", 0.971, 0.1512, 0.7771], ["O", 0.9192, 0.783, 0.7241], ["O", 0.2102, 0.5711, 0.6172], ["Hf", 0.5379, 0.747, 0.668], ["Hf", 0.0272, 0.6408, 0.7622], ["O", 0.4584, 0.478, 0.46], ["Hf", 0.8247, 0.1884, 0.3584], ["Hf", 0.4987, 0.0842, 0.4511], ["O", 0.1459, 0.0159, 0.3364], ["O", 0.0254, 0.8473, 0.6021], ["H", 0.4997, 0.4484, 0.299], ["H", 0.9264, 0.7531, 0.2389], ["H", 0.7607, 0.1313, 0.2437], ["H", 0.4947, 0.2336, 0.2476], ["H", 0.7662, 0.0707, 0.8708], ["H", 0.16, 0.3388, 0.895], ["H", 0.8731, 0.1738, 0.918], ["H", 0.8677, 0.9694, 0.8538]]}, "definitions": "The barrier for holes is the channel's valence edge less the insulator's, and that for electrons is the insulator's conduction edge less the channel's. By our own rule, the glass's valence edge passes over one filled level for every 20 anions, which in oxides usually puts it 0.2 to 0.7 eV under the highest, and with nitrogen can put it further. Its conduction edge passes over up to as many empty levels that are spread over fewer than ten atoms.", "run_times": ["r²SCAN and HSE06 on the channel in our DFT code, 2 runs (3 to 12 atoms): 8 to 30 s each on 16 vCPUs (AMD EPYC, Intel Xeon).", "melt, quench and vibrations of the glass with PET-MAD, 6 runs (98 atoms): 1,162 to 2,651 s each on 4 vCPUs (AMD EPYC, Intel Xeon).", "r²SCAN relaxation of the glass in our DFT code, 6 runs (98 atoms): 187 to 298 s each on 16 vCPUs (AMD EPYC).", "levels of the glass in our DFT code, once with HSE06 and twice with dielectric-dependent PBE0, 6 runs (98 atoms): 358 to 426 s each on 16 vCPUs (AMD EPYC).", "melt and quench of the film with PET-MAD, 16 runs (124 atoms): 1,850 to 2,844 s each on 4 vCPUs (AMD EPYC).", "relaxation of the sheet on the film with PET-MAD and D3, 16 runs (160 atoms): 450 to 684 s each on 4 vCPUs (AMD EPYC).", "r²SCAN+rVV10 relaxation of the stack in our DFT code, 16 runs (160 atoms): 81 to 270 s each on 16 vCPUs (AMD EPYC, Intel Xeon)."]}